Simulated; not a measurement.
{"formula": "HfMo2O8", "space_group": "P-31c", "property": "orbital make-up of the electronic states", "method": {"name": "r²SCAN+rVV10, with Löwdin's projections of the states", "program": "our DFT code", "known_error": "In our tests on 61 crystals, our DFT code and VASP agreed within 0.05 eV on a centre and 1 point on a share nine times in ten, but another choice of orbitals often changes a share by 10 to 60% of itself, and typically moves a centre by 0.1 eV, or by 0.3 for an early metal's d and 0.7 for a metal's p."}, "notes": ["Our DFT code projects the states on free atoms' orbitals, made orthogonal by Löwdin's method, and our own script averages over energy, so counts and shares are approximate.", "A shell's centre is the mean energy of the middle 80% of its filled states, over all its element's atoms, and its marks are the means around their 10% and 90% points. Its count includes its share of the bonds, so a formally empty shell has one too.", "What a shell has below the lowest energy that is counted, as in the 2s bands of N, O and F, is left out, so its count can be short.", "Energies are from the valence-band top, and states are counted down to −12 eV. A shell may have gaps between its marks, so its centre is a mean and needn't be a level. Weight in a distant band can pull a mark far out, and the centre too.", "The shares of the highest filled and the lowest empty state are means over any states that are degenerate with them. Those within 0.3 eV can differ, since a flatter band nearby can outweigh that state.", "The rest of the states lies in shells that aren't named, such as most elements' outer s, or in no orbital, as between the atoms. Most metals' empty p shells aren't projected on, so their neighbours' counts and shares take in part of that weight.", "These states are calculated without spin–orbit coupling, which would split Hf 5d.", "The remaining notes are on the crystal's structure and ground state.", "A real form can lie above another if it is made at high pressure or temperature. DFT can also misrank two forms, as r²SCAN puts rutile above anatase, and hcp Co above bcc.", "In a wide-gap oxide of Ti, V, Nb, Ta, Mo or W, the gap in r²SCAN+rVV10 is typically 0 to 15% below the measured edge of absorption, by our tests."], "structure": {"cell": {"a": 10.069, "c": 11.401}, "sites": [["Hf", "2b", 0, 0, 0], ["Hf", "4f", "1/3", "2/3", 0.0296], ["Mo", "12i", 0.0166, 0.3429, 0.6529], ["O", "12i", 0.0052, 0.1693, 0.1047], ["O", "12i", 0.0514, 0.3643, 0.8001], ["O", "12i", 0.1634, 0.4966, 0.1307], ["O", "12i", 0.1618, 0.5008, 0.5721]], "relaxed_in": "r²SCAN+rVV10", "starting_structure": "a calculated one from the Materials Project"}, "values": {"filled_shells": {"Hf 5d": {"electrons_per_atom": 1.6, "centre_eV": -3.14, "lower_mark_eV": -4.7, "upper_mark_eV": -1.2}, "Mo 4d": {"electrons_per_atom": 3.4, "centre_eV": -3.62, "lower_mark_eV": -4.7, "upper_mark_eV": -2.3}, "O 2p": {"electrons_per_atom": 4.7, "centre_eV": -1.93, "lower_mark_eV": -4.3, "upper_mark_eV": -0.3}}, "shares_within_0.3_eV_of_the_valence_band_top_percent": {"O 2p": 98, "Mo 4d": 1, "the rest": 1}, "shares_within_0.3_eV_of_the_conduction_band_bottom_percent": {"Mo 4d": 52, "Hf 5d": 24, "O 2p": 20, "the rest": 4}, "shares_of_the_highest_filled_state_percent": {"O 2p": 98, "the rest": 2}, "shares_of_the_lowest_empty_state_percent": {"Mo 4d": 55, "Hf 5d": 26, "O 2p": 16, "the rest": 3}}, "ground_state": {"method": "r²SCAN+rVV10", "program": "our DFT code", "energy_above_hull_meV_per_atom": 22, "magnetic_order": "none"}, "notes_on_the_results": {"notes": ["The remaining notes are on the crystal's structure and ground state.", "The crystal lies 22 meV per atom above another structure of this formula, one from the Materials Project in space group C2/c."]}, "run_times": {"this_property": ["Our DFT code, r²SCAN+rVV10 single point with density of states (66 atoms, 3×3×3 k-mesh, 245-point k-mesh for the density of states): 2.5 min on 16 vCPUs (AMD EPYC)."]}}